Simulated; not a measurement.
{"step": "CH3C* → CH3* + C*", "face": "Ru(10-11)", "about": "Part of a network of reactions for the thermal atomic layer deposition of Ru on itself. The slab was cut from the crystal at rev-vdW-DF2's lattice (a = 2.711, c = 4.276 Å), and is 6.5 Å thick, with its lowest 50% of atoms held. In rev-vdW-DF2 its surface energy is 10% above that of the lowest face that was tried, (0001). In rev-vdW-DF2's tests of this slab with Cl, CO and an adatom, a finer k-mesh than the energies' moved an energy of adsorption by up to 0.02 eV (1.0%), a wider cell (where the site was the same) by 0.008 eV (0.4%), and more held layers by 0.09 eV (4.8%), where the percentages are of those energies' mean size.", "method": "Plane-wave PAW DFT in our DFT code. rev-vdW-DF2 made the structures and vibrations, from starts that learned potentials proposed, and r²SCAN+rVV10, optB88-vdW and RPBE are single points on those structures. optB88-vdW is close kin to rev-vdW-DF2, so their agreement shows little, and RPBE has no dispersion, so it binds large fragments too weakly. A star marks what is adsorbed. Each fragment is alone in its cell on a clean face, where a film that grows is crowded and rough. Energies are electronic, with no zero-point energy unless they say so. The slab is Ru56, with its lowest 28 atoms held, in a cell of 0.93 nm² by 22.5 Å, with a dipole correction. Its k-mesh is 2×2 shifted for structures and 3×3 for energies, which are extrapolated from a Gaussian smearing of 0.2 eV. Each energy had a search for lower electronic states. rev-vdW-DF2's also tested for a magnet, and the other methods have spin only where it found one. Wavenumbers are with the slab held still, so by the reduced mass the stretch of a bond to one of its atoms is too low, by up to about half where that atom is much the lighter. Reactants and products are each at their lowest found, and apart, from runs that aren't among those timed here. Atoms count as bonded within 1.22 times the sum of their covalent radii plus 0.1 Å, and hollows of different stacking aren't told apart.", "search": "The learned potential PET-MAD began 18 scans and 40 guesses with the bonds half made, and refined the lowest, which it also tried at 24 other places. Another learned potential climbed from 32 copies of the lowest tops. DFT tried 2 of the lowest paths, and a lower one may exist. Moves between sites and conformers are taken to be faster than the step. One calculator jumped between all these structures, which is the likely cause of any warning on its trajectory's energy.", "known_errors": ["Against 15 barriers of small molecules on Ru, Rh, Ir and NiAl, derived from measurements (three are those of functionals that match molecular beams, one of them RPBE), the mean absolute error was 0.41 eV (46% of the mean size) in rev-vdW-DF2, 0.50 (55%) in r²SCAN+rVV10, 0.35 (39%) in optB88-vdW and 0.16 (18%) in RPBE. On average rev-vdW-DF2 put the 7 from the gas 0.56 eV (77%) too low, the 5 splittings on the surface 0.29 eV (31%) too low and the 3 recombinations 0.28 eV (22%) too high. In rev-vdW-DF2, 29 differences between them of over 0.2 eV (0.87 on average) were 58% off, and 86% had the right sign. So rev-vdW-DF2 missed our pass mark (0.2 eV and 25%, with differences under 50% off and 85% right in sign). RPBE met it. Trends between faces are barely tested. No measured case had a halogen, a precursor or a large ligand, or was on Mo or a silicide.", "A random 162 steps were searched again on PET-MAD alone, about three times as hard and from another seed. In rev-vdW-DF2 its top was over 0.1 eV lower (about 14% of a typical barrier) in 24, and that much higher in 11. Only 10 of the lower ones were converged saddles that lead to the products, and those were at most 0.5 eV lower.", "As a test of the program alone, VASP made r²SCAN+rVV10 single points on the same structures for 1099 steps of smaller fragments without spin. Its barriers differed from our DFT code's by a mean 0.004 eV (0.6% of their mean size), and by at most 0.03."], "outcome": "The top is a saddle that was converged on DFT's forces, with a negative curvature along its mode. DFT relaxations from its two sides gave the structures before and after it. Those could stop at 0.05 eV/Å, so either may be a shelf and no true minimum.", "top_above_the_reactants_eV": {"rev-vdW-DF2": 1.3, "r²SCAN+rVV10": 1.32, "optB88-vdW": 1.34, "RPBE": 1.35, "range": "0.05 eV, 4% of their mean size (0.04 eV without RPBE)"}, "reaction_energy_eV": {"rev-vdW-DF2": -0.12, "r²SCAN+rVV10": -0.29, "optB88-vdW": 0.03, "RPBE": 0.11, "range": "0.40 eV, 291% of their mean size (0.32 eV without RPBE)", "signs": "differ, but only by RPBE's"}, "rates": {"about": "By transition-state theory, at kT/h over the highest in free energy of the top and the two sides, with no tunnelling, diffusion or count of equivalent paths. Where two fragments meet, a constant is per site, and is to be multiplied by both coverages. The adsorbate's atoms vibrate harmonically on a rigid slab, with imaginary modes and those under 50 cm⁻¹ raised to that, which understates the entropy of what is loosely bound.", "°C": [200, 300, 400], "forward": {"rev-vdW-DF2_zero_point_change_to_the_top_eV": -0.08, "rev-vdW-DF2_prefactor_over_the_top_at_300_°C_per_s": "5.9e+12", "log10_rate_constant_per_s": {"rev-vdW-DF2": [-0.3, 2.0, 3.7], "r²SCAN+rVV10": [-0.6, 1.8, 3.5], "optB88-vdW": [-0.7, 1.7, 3.4], "RPBE": [-0.9, 1.6, 3.3], "range": [0.6, 0.4, 0.4], "range_without_RPBE": [0.4, 0.3, 0.3]}}, "backward": {"rev-vdW-DF2_zero_point_change_to_the_top_eV": 0.04, "rev-vdW-DF2_prefactor_over_the_top_at_300_°C_per_s": "2.3e+13", "log10_rate_constant_per_s": {"rev-vdW-DF2": [-2.3, 0.5, 2.4], "r²SCAN+rVV10": [-4.3, -1.2, 1.0], "optB88-vdW": [-1.1, 1.5, 3.3], "RPBE": [-0.3, 2.1, 3.8], "range": [4.0, 3.3, 2.8], "range_without_RPBE": [3.2, 2.7, 2.3]}}}, "in_rev-vdW-DF2": {"apart": {"CH3C*": "C to 4 Ru", "CH3*": "C to 3 Ru", "C*": "C to 5 Ru"}, "along_the_path": {"before": {"eV_against_the_top_on_the_structures_mesh": -1.29, "parting_C1–C2_Å": 1.52, "bonded": "C to 4 Ru"}, "top": {"eV_against_the_top_on_the_structures_mesh": 0.0, "parting_C1–C2_Å": 2.06, "bonded": "C to 4 Ru; C to 1 Ru"}, "after": {"eV_against_the_top_on_the_structures_mesh": -1.36, "parting_C1–C2_Å": 3.82, "bonded": "C to 5 Ru; C to 3 Ru"}}, "at_the_top": {"bonds_to_the_slab_Å": {"C1–Ru(s)": [1.96, 2.05, 2.08, 2.11], "C2–Ru(s)": [2.29]}, "own_bonds_Å": {"C2–H3": 1.1, "C2–H4": 1.1, "C2–H5": 1.1}, "bader_charge_e": -0.68, "bader_charges_e": {"C1": -0.65, "C2": -0.18, "H3": 0.05, "H4": 0.05, "H5": 0.06}, "work_function_eV": {"clean": 5.2, "with_it": 4.86}, "d_band_centre_of_the_bonded_atoms_when_clean_eV": -1.38, "largest_move_of_a_slab_atom_Å": 0.12, "wavenumbers_cm-1": "377i 90 142 248 338 455 567 657 691 1106 1358 1383 2948 3043 3073", "structure_Å": "C1 0.00 0.00 0.60; C2 -0.74 0.96 2.28; H3 -0.31 1.94 2.51; H4 -1.78 0.82 2.60; H5 -0.11 0.17 2.73; Ru(s) 1.39 1.34 -0.24; Ru(s) 1.35 -1.36 -0.22; Ru(s) -1.30 1.38 0.10; Ru(s) -1.34 -1.44 0.03"}}, "run_times": ["a search for a fragment's poses with the learned potential PET-MAD (61 atoms): 200 s on 16 vCPUs (Intel Xeon).", "a search for a step's saddles with the learned potential PET-MAD (61 atoms): 1,511 s on 16 vCPUs (Intel Xeon).", "rev-vdW-DF2 search for a saddle and its ends in our DFT code, with the learned potential PET-MAD choosing the steps (61 atoms): 568 s on 16 vCPUs (AMD EPYC).", "rev-vdW-DF2 relaxation of a slab in our DFT code (56 atoms): 27 s on 16 vCPUs (AMD EPYC).", "rev-vdW-DF2 single point on a slab in our DFT code, with a search for lower electronic states, 3 runs (56 to 61 atoms): 19 to 497 s each on 16 vCPUs (AMD EPYC, Intel Xeon).", "r²SCAN+rVV10 single point on a slab in our DFT code, with a search for lower electronic states, 2 runs (56 to 61 atoms): 134 to 178 s each on 16 vCPUs (AMD EPYC, Intel Xeon).", "optB88-vdW single point on a slab in our DFT code, with a search for lower electronic states, 2 runs (56 to 61 atoms): 32 to 45 s each on 16 vCPUs (AMD EPYC).", "RPBE single point on a slab in our DFT code, with a search for lower electronic states, 2 runs (56 to 61 atoms): 31 to 65 s each on 16 vCPUs (AMD EPYC, Intel Xeon).", "searches for saddles and their ends with a learned potential, and not DFT (61 atoms): 21 s on one shared H100.", "rev-vdW-DF2 force constants of an adsorbate by finite differences in our DFT code (61 atoms): 417 s on 16 vCPUs (AMD EPYC)."]}